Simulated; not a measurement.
{"formula": "C22H36F8I2N2O2", "space_group": "P-1", "property": "refractive index and optical absorption", "method": {"name": "r²SCAN+rVV10 by independent particles, moved to HSE06's gap, without excitons, local fields, phonons or spin–orbit coupling", "program": "dft", "known_error": "We have no test on magnets, and in our tests on 54 other crystals with direct gaps over 1.2 eV, it missed the refractive index measured below the gap by 3% on average."}, "notes": ["The onsets rest on HSE06's gap, which is too narrow in such crystals, and leave out excitons, which lower a real edge and so take back much of that error, or reverse it. In our two tests, that gap lay 0.3 and 0.4 eV above the measured edge of absorption.", "Coordinates of k are in the reciprocal axes of the conventional cell.", "The remaining notes are on the crystal's structure and ground state.", "r²SCAN+rVV10 can choose the wrong magnetic order, or give one to a crystal that really has none."], "caution": "The crystal's structure or ground state is in some doubt; see the notes after the results.", "structure": {"cell": {"a": 5.594, "b": 10.91, "c": 12.157, "alpha": 67.31, "beta": 87.15, "gamma": 90.08}, "sites": [["C", "2i", 0.0608, 0.4312, 0.022], ["C", "2i", 0.1117, 0.3708, 0.1566], ["C", "2i", 0.0983, 0.3451, 0.6302], ["C", "2i", 0.2287, 0.0941, 0.8583], ["C", "2i", 0.249, 0.3411, 0.732], ["C", "2i", 0.2592, 0.093, 0.5739], ["C", "2i", 0.2612, 0.3396, 0.5286], ["C", "2i", 0.3796, 0.7633, 0.5268], ["C", "2i", 0.3913, 0.2135, 0.7832], ["C", "2i", 0.411, 0.2141, 0.5646], ["C", "2i", 0.4141, 0.7686, 0.1405], ["H", "2i", 0.0314, 0.7376, 0.3395], ["H", "2i", -0.005, 0.4361, 0.5997], ["H", "2i", 0.0716, 0.0855, 0.8119], ["H", "2i", 0.0938, 0.0832, 0.6281], ["H", "2i", 0.1375, 0.3485, 0.8054], ["H", "2i", 0.1598, 0.3432, 0.4527], ["H", "2i", 0.1675, 0.1055, 0.9406], ["H", "2i", 0.2125, 0.1036, 0.4845], ["H", "2i", 0.2646, 0.6811, 0.5293], ["H", "2i", 0.2722, 0.8517, 0.5067], ["H", "2i", 0.2894, 0.6883, 0.194], ["H", "2i", 0.3145, 0.8593, 0.1003], ["H", "2i", 0.3291, 0.0025, 0.8821], ["H", "2i", 0.3612, 0.0026, 0.6125], ["H", "2i", 0.374, 0.4267, 0.7009], ["H", "2i", 0.3824, 0.4267, 0.4958], ["H", "2i", 0.45, 0.7375, 0.6149], ["H", "2i", 0.4976, 0.7427, 0.0696], ["O", "2i", 0.3206, 0.8992, 0.2884], ["N", "2i", 0.4875, 0.8146, 0.3167], ["I", "2i", 0.244, 0.17, 0.2061], ["F", "2i", 0.0832, 0.654, 0.0015], ["F", "2i", 0.0902, 0.6326, 0.7772], ["F", "2i", 0.2729, 0.4487, 0.1792], ["F", "2i", 0.2725, 0.4442, 0.9601]], "relaxed_in": "r²SCAN+rVV10", "starting_structure": "a measured one from the Crystallography Open Database"}, "values": {"refractive_index_at_long_wavelengths": 1.61, "electronic_permittivity": 2.61, "refractive_index_at_589_nm": 1.64, "refractive_index_at_589_nm_by_polarisation": {"at 26° from a": 1.58, "at 5° from c": 1.58, "at 32° from b": 1.76}, "birefringence_at_long_wavelengths": 0.147, "birefringence_at_589_nm": 0.183, "abbe_number": 26, "onset_of_direct_absorption_at_1_per_μm_eV": 3.08, "onset_above_band_gap_eV": 0.03, "onset_of_direct_absorption_at_10_per_μm_eV": 3.88, "direct_absorption_at_589_nm_per_μm": 0, "efficiency_of_an_ideal_solar_cell_0.5_μm_thick_by_direct_absorption_percent": 0.7}, "ground_state": {"method": "r²SCAN+rVV10", "program": "dft", "energy_above_hull_meV_per_atom": 262, "magnetic_order": "antiferromagnetic", "kind_of_order_is_decided_in_this_method": false}, "notes_on_the_results": {"notes": ["Every transition is moved up by 1.24 eV, which makes the least direct gap 3.08 eV, as in HSE06. The band gap in HSE06 is 3.05 eV, and without phonons nothing is absorbed between the two.", "The transition across r²SCAN+rVV10's least direct gap, at the zone-boundary point k = (0.5, 0, 0.5), is weak: its Kane energy 2|p|²/m is 0.04 eV, as a mean over polarisations. No transition at that point up to 3.0 eV higher has a mean Kane energy of 1 eV.", "Some polarisation reaches 1 per μm at 3.08 eV, and each has done so by 5.14 eV. But they don't all reach it at once until 5.95 eV.", "Up to 10 eV, the mean ε₂, smoothed by 0.1 eV, has 5 peaks, of which the lowest in energy and the most prominent are 1.2 at 3.9 eV, 0.76 at 6.0 eV, 1.2 at 7.1 eV and 1.5 at 8.5 eV.", "Sunlight (AM1.5G) offers 1.6 mA/cm² above the band gap of 3.05 eV, of which a film 500 nm thick on a mirror, with no reflection at its front, absorbs 0.3. With only the radiative loss of a perfect absorber with that gap, a film's efficiency would be 0.7%.", "In a magnet one shift for all transitions is crude, and those within an ion's own shell, which colour many such crystals, are missing. Local fields, which are strong in a molecule or a molecular ion, would lower the index most along its bonds, and can halve the birefringence, though they hardly changed a carbonate's. If p, d or f levels of I form a band edge, spin–orbit coupling mixes them, which can brighten a weak or forbidden transition, though not one that parity forbids, and can shrink the spread between polarisations.", "The remaining notes are on the crystal's structure and ground state.", "Its volume ends 5% smaller than in the measured structure from which it began. The calculation leaves out thermal and zero-point expansion.", "The magnetic order is undecided, since the lowest states are too close to rank with confidence.", "The gap depends on the order: in r²SCAN+rVV10 and on the same k-points, another state, with a net moment of 1.0 μB per formula unit, has a gap that is 0.12 eV narrower.", "Where a spin is spread over several atoms, as here, the gap in r²SCAN+rVV10 was typically about half of HSE06's in our tests."]}, "run_times": {"this_property": ["HSE06 single point with band energies (72 atoms, 12 k-points, bands at 4 k-points, spin-polarised): 2.9 min on 32 vCPUs (Intel Xeon).", "r²SCAN+rVV10 single point with independent-particle optics (72 atoms, 63 k-points, 287 bands, k·p interpolation between the k-points, spin-polarised): 7.4 min on 16 vCPUs (Intel Xeon).", "r²SCAN+rVV10 single point with independent-particle optics (72 atoms, 63 k-points, 1 k-point for the optics, 92 empty bands, spin-polarised): 6.8 min on 16 vCPUs (Intel Xeon).", "Together these used 5.3 vCPU-hours."]}}